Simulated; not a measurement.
{"reaction": "SiI3 → SiI2 + I", "what": "Loss of I from silicon triiodide as a radical, in the gas", "about": "Each species is calculated as one uncharged molecule in vacuum, in its lowest form found, whatever its form in a real solid, liquid or vapour. Molecules are chosen to fill series, and some have never been made.", "series": ["Loss of I from MI3 as a radical, in the gas", "Loss of X from SiX3 as a radical, in the gas", "Loss of I from SiIₙ as a radical, in the gas"], "method": {"program": "The DFT code, in Gaussian basis sets, with all electrons and scalar relativity (X2C).", "structures": "Shapes, conformers and spins were searched with the learned potential OrbMol-v2. The lowest few of each spin were then relaxed in PBE0-D3(BJ), which also gave the harmonic vibrations. That used x2c-TZVPPall on C and H, and the energies' basis on other atoms.", "energies": "Single points on those structures, each with a search for lower electronic states, in x2c-TZVPPall (quadruple zeta from K on) with added diffuse functions, and with no counterpoise correction. Open shells are unrestricted, and so is a singlet where that lowers it. Each species has the spin that is lowest in ωB97M-V, which is the main method. ωB97M(2) is a double hybrid.", "CCSD(T)": "On restricted Hartree–Fock orbitals, in x2c-TZVPPall, plus MP2's change on going to x2c-QZVPPall with added diffuse functions. Hf to Hg instead have cc-pwCVTZ-PP and cc-pwCVQZ-PP, with core potentials. The valence is correlated, with any shells just under it, and the rest is frozen. It isn't extrapolated to a complete basis.", "thermal_terms": "An ideal gas at 1 bar, of rigid rotors with PBE0-D3(BJ)'s unscaled harmonic vibrations. The entropy of modes under about 100 cm⁻¹ is damped by Grimme's formula. Only one conformer counts, so entropies and free energies of floppy molecules are rough. All the methods share these terms, and the spin–orbit shift.", "charges_and_bond_orders": "Intrinsic charges and spin populations come from the DFT code's own form of intrinsic atomic orbitals, and bond orders are Wiberg–Mayer indices in similar orbitals.", "spin_orbit_coupling": "Its shift is that of self-consistent two-component PBE0, in a triple-zeta basis with spin–orbit core potentials on heavy atoms. A light degenerate radical has its first-order lowering instead, and a free F, Cl or Br atom has its hydride's shift plus that lowering (an atom's from the DFT code's built-in PBE atom)."}, "check_against_measurements": "On 36 measured main-group bond enthalpies (nearly all to H, halogens or alkyls, and none of them to Ga or In), ωB97M-V is off by a mean of 10 kJ/mol (3.1%), and passes the marks that were set beforehand. Its changes between like molecules are 18% off, and 40 of the 40 clear ones have the right sign. The other methods' mean errors are PBE0-D3(BJ) 4.7% on 39, r²SCAN-D4 5.4% on 39, ωB97M(2) 3.3%, CCSD(T) 3.3% on 38. Cases that the two ωB97M functionals were probably fitted to don't count for those.", "check_of_the_search": "Of 139 random reactions that were searched again, with 2.5 times the effort and other random starts, 0 of 263 species and 2 of 32 saddles came out over 4 kJ/mol lower. The largest fall in a barrier was 41 kJ/mol (13%). The reaction enthalpies moved by a mean of 0.1 kJ/mol (0.04%). That leaves out 1 whose repeat hadn't ended.", "products_less_reactants": {"enthalpy_at_298_K_kJ_per_mol": {"ωB97M-V": 131.2, "PBE0-D3(BJ)": 168.2, "r²SCAN-D4": 171.5, "ωB97M(2)": 144.0, "CCSD(T)": 143.8}, "agreement": "The 5 values agree on its sign. They span 40 kJ/mol, or 31% of ωB97M-V's.", "its_parts_kJ_per_mol": {"ωB97M-V electronic energy": 163.3, "spin–orbit shift": -30.2, "PBE0-D3(BJ) zero-point energy": -3.2, "heating to 298 K": 1.2}, "PBE0-D3(BJ)_entropy_at_298_K_J_per_mol_K": 126, "ωB97M-V_Gibbs_energy_at_1_bar_kJ_per_mol": {"298 K": 94, "500 K": 67, "700 K": 40}, "D3(BJ)_dispersion's_part_of_PBE0's_value_kJ_per_mol": 10.8}, "the_broken_bond_in_PBE0-D3(BJ)": {"ligand": "I", "distances_Å": {"Si–I": 2.445}, "bond_order": 1.05, "relaxed_force_constant_N_per_m": 167, "ligand's_intrinsic_charge_e": -0.1, "ligand's_Bader_charge_e": -0.48, "electronic_energy_to_part_the_unrelaxed_fragments_kJ_per_mol": 204, "their_relaxation_afterwards_kJ_per_mol": {"the rest": -5, "the ligand": 0}}, "ceilings_on_the_rate": {"method": "A rough ceiling, as no path was searched: the equilibrium constant, times the rate at which the two products would rejoin if every collision of hard spheres 5 Å across did so, and at most kT/h. A barrier to rejoining, a change of spin or the need to line up makes the real rate lower, perhaps by powers of ten. It's the forward rate alone, in the high-pressure limit, so a small molecule at a reactor's pressure can be far slower, and a surface far faster. The rates aren't checked against measurements, and an error of 10 kJ/mol changes one 8-fold at 300 °C. The methods share their entropies, whose error can be tenfold too, and isn't in the spread.", "200 °C": {"log10_of_the_rate_per_s": {"ωB97M-V": 1.8, "PBE0-D3(BJ)": -2.3, "r²SCAN-D4": -2.6, "ωB97M(2)": 0.4, "CCSD(T)": 0.4}, "spread_across_methods_in_powers_of_ten": 4.4, "in_ωB97M-V": {"set_by": "the products' parting", "ΔH_kJ_per_mol": 131, "log10_of_the_prefactor_of_exp(−ΔH/RT)_per_s": 16.3}}, "300 °C": {"log10_of_the_rate_per_s": {"ωB97M-V": 4.4, "PBE0-D3(BJ)": 1.0, "r²SCAN-D4": 0.7, "ωB97M(2)": 3.2, "CCSD(T)": 3.2}, "spread_across_methods_in_powers_of_ten": 3.7, "in_ωB97M-V": {"set_by": "the products' parting", "ΔH_kJ_per_mol": 130, "log10_of_the_prefactor_of_exp(−ΔH/RT)_per_s": 16.2}}, "400 °C": {"log10_of_the_rate_per_s": {"ωB97M-V": 6.1, "PBE0-D3(BJ)": 3.3, "r²SCAN-D4": 3.0, "ωB97M(2)": 5.2, "CCSD(T)": 5.2}, "spread_across_methods_in_powers_of_ten": 3.1, "in_ωB97M-V": {"set_by": "the products' parting", "ΔH_kJ_per_mol": 130, "log10_of_the_prefactor_of_exp(−ΔH/RT)_per_s": 16.2}}}, "species": [{"species": "SiI3", "name": "silicon triiodide", "formula": "I3Si", "spin": "doublet", "⟨S²⟩_in_ωB97M-V": 0.755, "starts_relaxed": {"by the learned potential": 16, "by DFT, until clearly higher": 3}, "in_PBE0-D3(BJ)": {"bonds_to_the_centre": [{"ligand": "I", "count": 3, "distances_Å": {"Si–I": 2.445}, "bond_order": 1.05, "relaxed_force_constant_N_per_m": 167, "ligand's_intrinsic_charge_e": -0.1}], "angles_degrees": {"I–Si–I": [111]}, "centre's_charge_e": {"intrinsic": 0.29, "Bader": 1.45}, "centre's_intrinsic_spin_population": 0.61, "dipole_moment_D": 0.14, "highest_filled_level_eV": -6.54, "orbital_gap_eV": 2.72, "zero_point_energy_kJ_per_mol": 7.8, "entropy_at_298_K_J_per_mol_K": 375, "strongest_harmonic_infrared_bands_[cm⁻¹,km/mol]": [[268, 2], [397, 209]], "atoms_Å": "Si 0.000 0.000 0.000; I -1.615 1.166 1.418; I 0.005 0.940 -2.258; I 2.238 0.103 0.980"}}, {"species": "SiI2", "name": "silicon diiodide", "formula": "I2Si", "spin": "singlet", "spins_tried": ["singlet", "triplet"], "starts_relaxed": {"by the learned potential": 14, "by DFT, until clearly higher": 6}, "in_PBE0-D3(BJ)": {"bonds_to_the_centre": [{"ligand": "I", "count": 2, "distances_Å": {"Si–I": 2.475}, "bond_order": 1.2, "relaxed_force_constant_N_per_m": 156, "ligand's_intrinsic_charge_e": -0.12}], "angles_degrees": {"I–Si–I": [103]}, "centre's_charge_e": {"intrinsic": 0.24, "Bader": 1.05}, "dipole_moment_D": 0.63, "highest_filled_level_eV": -7.15, "orbital_gap_eV": 3.88, "zero_point_energy_kJ_per_mol": 4.7, "entropy_at_298_K_J_per_mol_K": 320, "strongest_harmonic_infrared_bands_[cm⁻¹,km/mol]": [[347, 164]], "atoms_Å": "Si 0.000 0.000 0.000; I 1.881 -1.596 0.200; I -0.256 0.835 2.316"}}, {"species": "I", "name": "iodine atom", "formula": "I", "smiles": "[I]", "spin": "doublet", "⟨S²⟩_in_ωB97M-V": 0.753}], "run_times": ["search over shapes, conformers and spins, with the learned potential OrbMol-v2, 2 runs (3 to 4 atoms): 13 to 26 s each on 4 vCPUs (AMD EPYC).", "PBE0-D3(BJ) relaxations and vibrations, in the DFT code, 3 runs (1 to 4 atoms): 6 to 663 s each on 4 vCPUs (AMD EPYC).", "single points in four functionals, with PBE0's charges and bond orders, in the DFT code, 3 runs (1 to 4 atoms): 7 to 134 s each on 4 vCPUs (AMD EPYC).", "PBE0 single points without and with spin–orbit coupling, in the DFT code, 3 runs (1 to 4 atoms): 4 to 58 s each on 4 vCPUs (AMD EPYC).", "CCSD(T) in a triple-zeta basis, and MP2 in a quadruple-zeta one, in the DFT code (4 atoms): 94 s on 16 vCPUs (AMD EPYC).", "CCSD(T) in a triple-zeta basis, and MP2 in a quadruple-zeta one, in the DFT code (3 atoms): 8 s on 8 vCPUs (AMD EPYC).", "CCSD(T) in a triple-zeta basis, and MP2 in a quadruple-zeta one, in the DFT code (1 atoms): 5 s on 4 vCPUs (AMD EPYC).", "PBE0-D3(BJ) single points of the two unrelaxed fragments, in the DFT code (3 atoms): 17 s on 4 vCPUs (AMD EPYC)."]}